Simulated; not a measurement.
{"formula": "CdBr2", "space_group": "R-3m", "property": "lattice thermal conductivity", "of": {"temperature_K": 300}, "method": {"name": "the phonons' Boltzmann equation with three-phonon, four-phonon and isotope scattering, and wave-like tunnelling between branches, on forces from r²SCAN+rVV10", "program": "The DFT code, phono3py 4.13 and FourPhonon 1.3, with our own scripts for the force constants", "known_error": "In our test of r²SCAN+rVV10 near 300 K on 14 crystals of layers or chains, and none of molecules, it was typically a factor of 1.4 from the measured value, and mostly too high."}, "notes": ["The conductivity is a mean over directions, for the perfect lattice as it is at 0 K, whether or not that survives to this temperature.", "The force constants were fitted to the forces in 96 randomly displaced supercells, with Born charges found by perturbation theory with r²SCAN.", "Across weak bonds the value is the least sure: in three layered crystals, other random supercells moved it by 11 to 24%, and the ratio of the best direction to the worst by up to 37%.", "The strongest bonds set the cubic forces' share, which says little of a loosely held atom.", "The carriers' medians are weighted by the heat that each mode carries, and that of the free path needn't be the product of the other two. These medians follow whichever modes still carry the heat, so more scattering can raise them.", "The carriers' speed along a direction is only its part that way, and the figures that name no direction are of the mean.", "Branches are counted from the lowest at each wavevector.", "The phonons' mesh has 5,415 wavevectors, and a listed mode's share of the heat is that of all its equivalent wavevectors together. The modes nearest Γ also stand for the longer waves that the mesh misses, so their shares, and those of the lowest frequencies, depend on the mesh.", "Tunnelling between branches is in the conductivity, and is left out of the shares of the heat and of the medians.", "Wavevectors q are in the reciprocal axes of the conventional cell.", "The remaining notes are on the crystal's structure and ground state.", "The gap of a halide in r²SCAN+rVV10 is typically 25 to 35% too narrow, by our tests."], "caution": "Some of these results are doubtful; see the notes after them.", "structure": {"cell": {"a": 3.981, "c": 18.869}, "sites": [["Cd", "3a", 0, 0, 0], ["Br", "6c", 0, 0, 0.2503]], "relaxed_in": "r²SCAN+rVV10", "starting_structure": "a calculated one from the Materials Project"}, "values": {"conductivity_W_per_m_K": 1.9, "conductivity_by_axis_W_per_m_K": {"a": 2.5, "b": 2.5, "c": 0.83}, "isotopically_pure_conductivity_W_per_m_K": 1.9, "conductivity_in_100_nm_grains_W_per_m_K": 1.5, "conductivity_by_axis_within_one_100_nm_grain_W_per_m_K": {"a": 1.9, "b": 1.9, "c": 0.49}, "frequency_below_which_heat_is_carried_in_100_nm_grains_cm-1": {"50%": 42, "90%": 96}, "percent_of_heat_by_the_lowest_three_branches_in_100_nm_grains": 85, "lattice_thermal_diffusivity_mm2_per_s": 1.4, "isochoric_heat_capacity_MJ_per_m3_K": 1.41, "heat_carriers": {"median_free_path_nm": 16, "median_speed_km_per_s": 1.6, "median_lifetime_ps": 8.8, "percent_of_heat_capacity_that_carries_half_the_heat": 2.2}, "heat_carriers_along_the_best_direction": {"median_speed_km_per_s": 1.4, "median_lifetime_ps": 7.0, "percent_of_heat_capacity_that_carries_half_the_heat": 1.7}, "heat_carriers_along_the_worst_direction": {"median_speed_km_per_s": 1.1, "median_lifetime_ps": 38, "percent_of_heat_capacity_that_carries_half_the_heat": 0.16}, "frequency_below_which_heat_is_carried_cm-1": {"50%": 33, "90%": 85}, "percent_of_heat_by_frequency_cm-1": {"0 to 20": 30, "20 to 40": 27, "40 to 60": 21, "60 to 80": 11, "80 to 100": 4, "100 to 120": 3, "over 120": 4}, "percent_of_heat_by_branch": {"1": 19, "2": 32, "3": 38, "4": 3, "5": 4, "6": 1, "7 to 9": 3}, "modes_that_carry_the_most_heat": [{"branch": 3, "at": "q = (1/19, 0, 0)", "equivalent_wavevectors": 6, "frequency_cm-1": 16, "speed_km_per_s": 3.1, "lifetime_ps": 69, "percent_of_heat": 4.1}, {"branch": 3, "at": "q = (0, 0, 1/5)", "equivalent_wavevectors": 2, "frequency_cm-1": 8, "speed_km_per_s": 2.2, "lifetime_ps": 370, "percent_of_heat": 2.5}, {"branch": 3, "at": "q = (0, 1/19, 1/5)", "equivalent_wavevectors": 6, "frequency_cm-1": 18, "speed_km_per_s": 3.0, "lifetime_ps": 54, "percent_of_heat": 2.4}, {"branch": 3, "at": "q = (1/19, 0, 1/5)", "equivalent_wavevectors": 6, "frequency_cm-1": 16, "speed_km_per_s": 2.9, "lifetime_ps": 51, "percent_of_heat": 2.1}, {"branch": 2, "at": "q = (1/19, 0, 0)", "equivalent_wavevectors": 6, "frequency_cm-1": 9, "speed_km_per_s": 1.8, "lifetime_ps": 86, "percent_of_heat": 1.6}, {"branch": 1, "at": "q = (1/19, 0, 1/5)", "equivalent_wavevectors": 6, "frequency_cm-1": 9, "speed_km_per_s": 1.6, "lifetime_ps": 110, "percent_of_heat": 1.3}, {"branch": 2, "at": "q = (1/19, 0, 1/5)", "equivalent_wavevectors": 6, "frequency_cm-1": 10, "speed_km_per_s": 1.7, "lifetime_ps": 80, "percent_of_heat": 1.1}, {"branch": 1, "at": "q = (0, 1/19, 1/5)", "equivalent_wavevectors": 6, "frequency_cm-1": 8, "speed_km_per_s": 1.6, "lifetime_ps": 92, "percent_of_heat": 1.1}], "heat_capacity_weighted_anharmonic_linewidth_percent_of_frequency": 4.3, "cubic_forces_at_classical_thermal_displacements_percent_of_harmonic": 25, "four_phonon_percent_of_heat_carrying_phonons_scattering": 10, "tunnelling_percent_of_conductivity": 5}, "ground_state": {"method": "r²SCAN+rVV10", "program": "dft", "energy_above_hull_meV_per_atom": 0, "magnetic_order": "none"}, "notes_on_the_results": {"notes": ["The conductivity would be 12% higher without four-phonon scattering, and 4% lower in the relaxation-time approximation.", "Our own correction for the longest sound waves, which phono3py's mesh samples poorly, gives 7% of the conductivity.", "The grains' walls are taken to scatter every phonon. The conductivity in grains includes 0.09 W/(m K) of tunnelling, which was calculated again with the walls' scattering added to the modes' widths. The values by axis within one grain include tunnelling.", "Tunnelling isn't calculated again for the mean values without four-phonon scattering and with one isotope of each element, but is held at 0.09 W/(m K).", "By the fitted force constants, the lowest optical mode at Γ is 81 cm⁻¹, moving the atoms mostly perpendicular to c, with 100% of its kinetic energy on Br; and the lowest mode of the waves that double the cell, at q = (0, 0, 3/2), is 19 cm⁻¹, moving the atoms mostly perpendicular to c, with 56% of its kinetic energy on Br and 44% on Cd. Under 40 cm⁻¹ the fit can be off by tens of cm⁻¹, and can hide a weak instability. A mode can be low because its atoms are heavy, so these shares needn't show which atom is held most loosely.", "At 300 K its phonons are strongly damped. Heat then also shifts their frequencies, which is left out, and can change the value by a third or more.", "A separate calculation of its harmonic spectrum, by frozen waves, found no imaginary mode at its own wavevectors."]}, "run_times": {"this_property": ["Drawing of randomly displaced supercells: 1 s on 4 vCPUs (Intel Xeon).", "r²SCAN+rVV10 single point, 84 runs: from 8 s (21 atoms, 4 k-points) to 21 s (27 atoms, 2×2×2 k-mesh) on 4 vCPUs (AMD EPYC), summing to 18 min.", "r²SCAN+rVV10 single point, 16 runs: from 6 s to 11 s (both of those: 30 atoms, 2×2×2 k-mesh) on 16 vCPUs, summing to 2.2 min.", "r²SCAN DFPT permittivity and Born charges with their ground state (3 atoms, 108 k-points, further k-points of its own for the field's response): 12 s on 4 vCPUs (Intel Xeon).", "phono3py and FourPhonon, phonon Boltzmann transport with three-phonon scattering and randomly sampled four-phonon processes, after a fit of force constants to given forces (3 atoms, 5,415 three-phonon q-points): 4.3 min on 16 vCPUs (AMD EPYC).", "Together these used 3.0 vCPU-hours."]}}